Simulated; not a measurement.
{"formula": "CrOSe", "space_group": "C2/m", "property": "refractive index and optical absorption", "method": {"name": "r²SCAN by independent particles, moved to HSE06's gap, without excitons, local fields, phonons or spin–orbit coupling", "program": "dft", "known_error": "We have no test on magnets, and in our tests on 54 other crystals with direct gaps over 1.2 eV, it missed the refractive index measured below the gap by 3% on average."}, "notes": ["In a magnet one shift for all transitions is crude, and those within an ion's own shell, which colour many such crystals, are missing.", "The onsets share the error of HSE06's gap. In our tests on 44 magnetic insulators of 3d metals, HSE06 missed the measured gap, mostly an edge of absorption, by 0.7 eV on average, and was usually too wide.", "Coordinates of k are in the reciprocal axes of the conventional cell.", "The remaining notes are on the crystal's structure and ground state.", "r²SCAN can choose the wrong magnetic order, or give one to a crystal that really has none."], "caution": "Some of these results are doubtful; see the notes after them.", "values": {"refractive_index_at_long_wavelengths": 2.87, "electronic_permittivity": 8.26, "refractive_index_at_589_nm": 3.41, "refractive_index_at_589_nm_by_polarisation": {"along c": 2.8, "along b": 3.51, "perpendicular to the bc plane": 3.82}, "birefringence_at_long_wavelengths": 0.651, "birefringence_at_589_nm": 1.017, "abbe_number": null, "onset_of_direct_absorption_at_1_per_μm_eV": 2.28, "onset_above_band_gap_eV": 0.45, "onset_of_direct_absorption_at_10_per_μm_eV": 2.47, "direct_absorption_at_589_nm_per_μm": 0.36, "efficiency_of_an_ideal_solar_cell_0.5_μm_thick_by_direct_absorption_percent": 14.5}, "structure": {"cell": {"a": 14.544, "b": 3.382, "c": 3.894, "beta": 102.95}, "sites": [["Cr", "4i", 0.1925, 0, 0.1993], ["O", "4i", 0.2216, 0, 0.7265], ["Se", "4i", 0.431, 0, 0.7735]], "relaxed_in": "r²SCAN", "starting_structure": "a calculated one from the Alexandria database"}, "ground_state": {"method": "r²SCAN", "program": "dft", "energy_above_hull_meV_per_atom": 190, "magnetic_order": "antiferromagnetic"}, "notes_on_the_results": {"notes": ["Every transition is moved up by 0.64 eV, which makes the least direct gap 2.09 eV, as in HSE06. The band gap in HSE06 is 1.83 eV, and without phonons nothing is absorbed between the two.", "The transition across r²SCAN's least direct gap, at a point near k = (0.33, 0, 0.33), is weak: its Kane energy 2|p|²/m is 0.10 eV, as a mean over polarisations. The first transition at that point whose mean Kane energy is 1 eV or more lies 1.06 eV higher.", "Some polarisation reaches 1 per μm at 2.10 eV, and at 2.49 eV all of them do, a spread of 0.39 eV. The first polarisation lies along b and the last at 3° from c, 90° apart.", "Up to 9 eV, the mean ε₂, smoothed by 0.1 eV, has peaks of 11 at 3.2 eV and 8.1 at 5.4 eV.", "Light of 589 nm lies above the direct gap, so the index there is the real part of a complex one, which we haven't tested and which can change fast with the wavelength. The mean index rises by 0.7683 from 656 to 486 nm, for an Abbe number of 3.1, which doesn't count, since the crystal absorbs at or near those wavelengths.", "Sunlight (AM1.5G) offers 18.9 mA/cm² above the band gap of 1.83 eV, of which a film 500 nm thick on a mirror, with no reflection at its front, absorbs 10.4 by direct transitions. With only the radiative loss of a perfect absorber with that gap, a film's efficiency would be 14.5%.", "The remaining notes are on the crystal's structure and ground state.", "Without a U, the gap in r²SCAN of a compound with moments on an open d shell can be several times too narrow."]}, "run_times": {"this_property": ["HSE06 single point with band energies (6 atoms, 72 k-points, bands at 7 k-points, spin-polarised): 27 s on 16 vCPUs (AMD EPYC).", "r²SCAN single point with independent-particle optics (6 atoms, 392 k-points, 196-point k-mesh for the optics, 67 bands, k·p interpolation between the k-points, spin-polarised): 81 s on 4 vCPUs (AMD EPYC).", "r²SCAN single point with independent-particle optics (6 atoms, 392 k-points, 1 k-point for the optics, 19 empty bands, spin-polarised): 81 s on 4 vCPUs (AMD EPYC).", "Together these used 18 vCPU-minutes."]}}